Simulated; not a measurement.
{"formula": "Y6Ga2Al", "space_group": "P-62m", "property": "relaxed structure and formation energy", "method": {"name": "r²SCAN", "program": "dft", "known_error": "On alloys and other crystals with few anions or none in our tests, it missed measured formation enthalpies by 0.05 eV per atom and volumes by 1.5% on average. Its competing phases and elements may have used any of our builds. Put on one zero, their energies agreed within 0.13 meV per atom in nine of ten, but about one magnetic run in fifty ended in another state."}, "notes": ["A learned potential took the relaxation's first steps, and DFT finished it. No distortion of lower symmetry was looked for, except any that an order of spins or orbitals brings, so the crystal may be unstable against one.", "The hull is built from a list of measured and predicted phases of these elements, in the same method. Most of those were relaxed by a learned potential and then loosely by DFT, which in a few left the potential's cell as it was.", "In our tests the cohesive energies of 22 transition metals missed by 0.4 eV per atom on average, and a compound carries its elements' errors in proportion.", "The states at the Fermi level are averaged over about 0.1 eV.", "A label such as Y1 counts that element's sites, in the structure's order.", "The formation energy is relative to hcp Y (ferromagnetic in r²SCAN, unlike the real metal; the moments lower that metal by about 40 meV per Y atom), α-Ga and fcc Al.", "r²SCAN can give a metal moments that are too large, or that the real one lacks, and can choose the wrong order."], "structure": {"cell": {"a": 8.055, "c": 4.349}, "sites": [["Y", "3f", 0.2643, 0, 0], ["Y", "3g", 0.5938, 0, 0.5], ["Ga", "2c", "1/3", "2/3", 0], ["Al", "1b", 0, 0, 0.5]], "relaxed_in": "r²SCAN", "before_relaxation": {"source": "a calculated one from the Alexandria database", "space_group": "P-62m", "cell": {"a": 8.003, "c": 4.4}, "sites": [["Y", "3f", 0.2649, 0, 0], ["Y", "3g", 0.5941, 0, 0.5], ["Ga", "2c", "1/3", "2/3", 0], ["Al", "1b", 0, 0, 0.5]]}}, "values": {"formation_energy_eV_per_atom": -0.439, "energy_above_hull_meV_per_atom": 42, "cohesive_energy_eV_per_atom": 4.22, "band_gap_eV": 0.0, "states_at_fermi_level_per_eV_per_atom": 0.57, "unenhanced_sommerfeld_coefficient_mJ_per_K2_per_mol_of_atoms": 1.35, "density_g_per_cm3": 4.76, "volume_Å3_per_atom": 27.15, "magnetic_order": "ferromagnetic", "kind_of_order_is_decided_in_this_method": true, "net_moment_μB_per_formula_unit": 3.38, "dimensions_of_bonding": 3, "is_polar": false, "nearest_neighbours_Å": {"Y–Ga": 3.0, "Y–Al": 3.04}, "neighbours": {"Y1": "2 Ga at 3.00 Å, 2 Al at 3.04 Å and 8 Y (2 at 3.43, 4 at 3.61 and 2 at 3.69 Å) [distorted cuboctahedron]", "Y2": "1 Al at 3.27 Å, 4 Ga at 3.27 Å and 6 Y (2 at 3.43 and 4 at 3.61 Å)", "Ga": "9 Y (3 at 3.00 and 6 at 3.27 Å)", "Al": "9 Y (6 at 3.04 and 3 at 3.27 Å) [tricapped trigonal prism]"}, "lowest_mixture_of_other_formulas": [{"formula": "Y3Ga2", "space_group": "I4/mcm", "share_of_atoms": 0.556, "formation_energy_eV_per_atom": -0.653, "structure_is_from": "the Materials Project"}, {"formula": "Y2Al", "space_group": "Pnma", "share_of_atoms": 0.333, "formation_energy_eV_per_atom": -0.336, "structure_is_from": "the Materials Project"}, {"formula": "Y", "share_of_atoms": 0.111}], "energy_above_that_mixture_meV_per_atom": 36}, "notes_on_the_results": {"notes": ["The crystal lies 42 meV per atom above another structure of this formula, one from Alexandria in space group Immm. That structure has a formation energy of −0.481 eV per atom and 27.2 Å³ per atom, and is listed with 18 atoms in its primitive cell. On its own mesh of k-points, that structure's gap is zero in r²SCAN."]}, "run_times": {"relaxation_and_ground_state": ["The learned potential PET-MAD, first guess at the structure, which DFT may not use (9 atoms): 10 s on 4 vCPUs (AMD EPYC).", "r²SCAN single point, 9 runs (9 atoms): from 18 s (45 k-points, spin-polarised) to 87 s (225 k-points, spin-polarised, light settings) on 4 vCPUs (Intel Xeon), summing to 6.6 min.", "r²SCAN single point, 3 runs (18 atoms, spin-polarised): from 11 s (5×5×5 k-mesh, light settings) to 2.1 min (216 k-points) on 16 vCPUs, summing to 3.0 min.", "r²SCAN relaxation, 2 runs (spin-polarised, 5 steps): 14 s (9 atoms, 225 k-points) and 58 s (18 atoms, 84 k-points) on 16 vCPUs.", "r²SCAN single point with band energies (9 atoms, 432 k-points, bands at 98 k-points, spin-polarised): 19 s on 16 vCPUs (AMD EPYC).", "Together these used 99 vCPU-minutes."]}}